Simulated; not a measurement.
{"formula": "Fr2AgBi", "space_group": "Cmcm", "property": "spin–orbit splittings at the band edges", "method": {"name": "r²SCAN with spin–orbit coupling", "program": "dft", "known_error": "In our tests on 11 semiconductors with no atom heavier than tellurium, r²SCAN's split-off energies were typically 5% under the measured ones (in Carrier and Wei, arXiv:cond-mat/0403409), while its gaps are usually too narrow, and its spin splittings have had only one test against measurement (Sakano et al., arXiv:1205.3005)."}, "notes": ["The bands, and so the gap, were made self-consistent with spin–orbit coupling, with no atom moved.", "The crystal has an inversion, which with time reversal keeps every level twofold, so no band's spins are split.", "Coordinates of k are in the reciprocal axes of the conventional cell.", "The remaining notes are on the crystal's structure and ground state.", "Nearly all the compounds of Fr from which the hull is built are copies of like elements' compounds, so a missing competing phase is likelier than usual.", "With spin–orbit coupling a gap in r²SCAN+rVV10 is usually too narrow, so it needn't be nearer the real one than the gap without."], "caution": "The crystal's structure or ground state is in some doubt; see the notes after the results.", "structure": {"cell": {"a": 11.961, "b": 8.454, "c": 7.02}, "sites": [["Fr", "8g", 0.1691, 0.3356, 0.25], ["Ag", "4a", 0, 0, 0], ["Bi", "4c", 0, 0.7474, 0.25]], "relaxed_in": "r²SCAN+rVV10", "starting_structure": "a guess, made by putting other elements into another crystal's structure, with its cell estimated from like compounds, by learned potentials and a fit to DFT's volumes"}, "values": {"r²SCAN_gap_without_the_coupling_eV": 0.83, "r²SCAN_gap_with_the_coupling_eV": 0.65, "valence_top_at": "near k = (0, 0.44, 0.41)", "conduction_bottom_at": "Γ", "valence_spin_splitting_meV": 0, "valence_spin_splitting_coefficient_α_eV_Å": 0, "conduction_spin_splitting_meV": 0, "conduction_spin_splitting_coefficient_α_eV_Å": 0}, "ground_state": {"method": "r²SCAN+rVV10", "program": "dft", "energy_above_hull_meV_per_atom": 0, "magnetic_order": "none"}, "notes_on_the_results": {"notes": ["Without the coupling, neither edge is a threefold level that lies clear of the other bands, so no split-off energy is given.", "The remaining notes are on the crystal's structure and ground state.", "At its size, the gap in r²SCAN+rVV10 is typically 20 to 40% too narrow, by our tests, and can be under half the real one."]}, "run_times": {"this_property": ["r²SCAN single point, 2 runs (8 atoms): 17 s (36 k-points) and 41 s (128 k-points) on 4 vCPUs (Intel Xeon).", "r²SCAN single point with band energies (8 atoms, 72 k-points, bands at 84 k-points): 8 s on 16 vCPUs (AMD EPYC).", "r²SCAN single point with band energies (8 atoms, 72 k-points, bands at 14 k-points): 26 s on 4 vCPUs (Intel Xeon).", "r²SCAN+SOC single point with band energies (8 atoms, 48 k-points, with a search for the band edges over many further k-points): 3.2 min on 16 vCPUs (AMD EPYC).", "Together these used 59 vCPU-minutes."]}}